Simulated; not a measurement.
{"formula": "BaCdSbF", "space_group": "P4/nmm", "property": "relaxed structure and formation energy", "method": {"name": "r²SCAN+rVV10", "program": "dft", "known_error": "On compounds with a large volume per atom in our tests, it missed measured formation enthalpies by 0.06 eV per atom and volumes by 1.7% on average. Its competing phases and elements may have used one too. Put on one zero, their energies agreed within 0.13 meV per atom in nine of ten, but about one magnetic run in fifty ended in another state."}, "notes": ["A learned potential took the relaxation's first steps, and DFT finished it. No distortion of lower symmetry was looked for, except any that an order of spins or orbitals brings, so the crystal may be unstable against one.", "The values with spin–orbit coupling rest on a further run, with no atom moved. All the others leave it out.", "The hull is built from a list of measured and predicted phases of these elements, in the same method. Most of those were relaxed by a learned potential and then loosely by DFT, which in a few left the potential's cell as it was.", "The formation energy is relative to bcc Ba, hcp Cd, rhombohedral Sb and F₂ molecules.", "Our list of phases has no other structure of this formula, so none was compared.", "Without spin–orbit coupling, a narrow gap in r²SCAN+rVV10 of a compound of Sb, Te, Hg or Tl can be too wide as well as too narrow.", "With spin–orbit coupling a gap in r²SCAN+rVV10 is usually too narrow, so it needn't be nearer the real one than the gap without."], "caution": "Some of these results are doubtful; see the notes after them.", "values": {"formation_energy_eV_per_atom": -2.047, "energy_above_hull_meV_per_atom": 0, "cohesive_energy_eV_per_atom": 3.86, "band_gap_eV": 0.56, "gap_is_direct": true, "least_direct_gap_eV": 0.56, "density_g_per_cm3": 6.36, "volume_Å3_per_atom": 25.5, "magnetic_order": "none", "formation_energy_with_spin_orbit_eV_per_atom": -2.047, "band_gap_with_spin_orbit_eV": 0.36, "least_direct_gap_with_spin_orbit_eV": 0.36, "dimensions_of_bonding": 3, "is_polar": false, "nearest_neighbours_Å": {"Ba–F": 2.67, "Cd–Sb": 2.93}, "neighbours": {"Ba": "4 F at 2.67 Å and 4 Sb at 3.65 Å [1 more Sb at 4.37 Å]", "Cd": "4 Sb at 2.93 Å and 4 Cd at 3.25 Å", "Sb": "4 Cd at 2.93 Å and 4 Ba at 3.65 Å [1 more Ba at 4.37 Å]", "F": "4 Ba at 2.67 Å [FBa₄ tetrahedron, angles 105 to 119°]"}, "lowest_mixture_of_other_formulas": [{"formula": "BaCd2Sb2", "space_group": "P-3m1", "share_of_atoms": 0.625, "formation_energy_eV_per_atom": -0.682, "structure_is_from": "the Materials Project"}, {"formula": "BaF2", "space_group": "Fm-3m", "share_of_atoms": 0.375, "formation_energy_eV_per_atom": -4.222, "structure_is_from": "the Materials Project"}], "energy_above_that_mixture_meV_per_atom": -37}, "measured": ["Measured at 200 K: a = 4.579 Å and c = 9.740 Å (Saparov and Bobev, Dalton Transactions, 2010; COD 7026685). The relaxed volume is 0.1% smaller. In the measured cell, the relaxed fractional coordinates put every atom within 0.03 Å of its measured place.", "Measured: volume 25.53 Å³/atom (200 K, diffraction)."], "structure": {"origin_choice": 2, "cell": {"a": 4.595, "c": 9.659}, "sites": [["Ba", "2c", 0.25, 0.25, 0.3601], ["Cd", "2a", 0.75, 0.25, 0], ["Sb", "2c", 0.25, 0.25, 0.8126], ["F", "2b", 0.75, 0.25, 0.5]], "relaxed_in": "r²SCAN+rVV10", "before_relaxation": {"source": "a measured one from the Crystallography Open Database", "space_group": "P4/nmm", "origin_choice": 2, "cell": {"a": 4.579, "c": 9.74}, "sites": [["Ba", "2c", 0.25, 0.25, 0.3587], ["Cd", "2a", 0.75, 0.25, 0], ["Sb", "2c", 0.25, 0.25, 0.8149], ["F", "2b", 0.75, 0.25, 0.5]]}}, "notes_on_the_results": {"notes": ["With a gap as narrow as this crystal's, r²SCAN+rVV10 can put the wrong valley lowest, as it does in Ge.", "Through its 4 F, Ba shares edges with 4 Ba, and corners with 4 Ba (Ba–F–Ba 119°). That count leaves out Cd and Sb.", "The relaxed crystal is itself among the listed phases, one from the Materials Project, and the Materials Project or the COD lists a sample in its space group.", "No moments survive from a start with parallel spins.", "The band gap is direct, at Γ."]}, "run_times": {"relaxation_and_ground_state": ["r²SCAN+rVV10 single point, 4 runs (8 atoms): from 7 s (256 k-points) to 28 s (75 k-points, spin-polarised) on 4 vCPUs (AMD EPYC), summing to 52 s.", "r²SCAN+rVV10 relaxation (8 atoms, 100 k-points, 6 steps): 12 s on 4 vCPUs (Intel Xeon 6975P-C).", "r²SCAN+rVV10 single point with band energies, 4 runs (8 atoms, 100 k-points): from 13 s (bands at 3 k-points) to 31 s (bands at 72 k-points) on 4 vCPUs (Intel Xeon), summing to 73 s.", "r²SCAN+rVV10+SOC single point with band energies, 2 runs (8 atoms, 64 k-points): 9 s (bands at 9 k-points) and 13 s (with a search for the band edges over many further k-points) on 16 vCPUs (AMD EPYC).", "Together these used 15 vCPU-minutes."]}}